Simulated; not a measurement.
{"formula": "K3InNp2S6", "space_group": "C2/m", "property": "effective masses", "method": {"name": "r²SCAN+rVV10 without spin–orbit coupling or phonons, as the bare bands' conductivity masses, averaged over each edge's carriers at 300 K", "program": "The DFT code and BoltzTraP2 26.3.1", "known_error": "We have no test on magnets or on f bands, whose masses depend strongly on the functional."}, "notes": ["A carrier's mass is the harmonic mean over directions.", "The distance to the next band is the least at one k-point, among the states within 0.1 eV of the edge.", "A density-of-states mass is that of one band with both spins which would hold as many carriers.", "The moments are held in their order, which a real crystal may have lost at 300 K. Another order, even of nearly the same energy, can halve or double a heavy mass.", "In reality an actinide's 5f bands are much changed by spin–orbit coupling and by correlation, which are left out, so the figures for any edge that is made of them are only a rough guide.", "Coordinates of k are in the reciprocal axes of the conventional cell.", "The remaining notes are on the crystal's structure and ground state.", "A partly filled 5f shell has several states in r²SCAN, and a calculation can end in one that is up to 0.1 eV per atom above the lowest, with another gap and another ranking of the magnetic orders.", "The ground state's moments on neptunium are the spins alone, without the orbital moments that spin–orbit coupling brings. The real moments on neptunium, and their order, may be quite different, or they may vanish.", "r²SCAN puts the filled 5f levels of neptunium too high and the empty ones too low, so the real gap may be much wider than r²SCAN's.", "With spin–orbit coupling a gap in r²SCAN+rVV10 is usually too narrow, so it needn't be nearer the real one than the gap without.", "r²SCAN+rVV10 can choose the wrong magnetic order, or give one to a crystal that really has none."], "caution": "Some of these results are doubtful; see the notes after them.", "structure": {"cell": {"a": 7.071, "b": 12.25, "c": 7.617, "beta": 108.06}, "sites": [["K", "2a", 0, 0, 0], ["K", "4g", 0, 0.3325, 0], ["In", "2d", 0, 0.5, 0.5], ["Np", "4h", 0, 0.1665, 0.5], ["S", "4i", 0.2481, 0, 0.7039], ["S", "8j", 0.2719, 0.1601, 0.2961]], "relaxed_in": "r²SCAN+rVV10", "starting_structure": "a calculated one from the Alexandria database"}, "values": {"electron_mass_mₑ": 0.33, "electron_masses_by_direction_mₑ": {"along b": 0.22, "along a": 0.22, "normal to the ab plane": 20}, "electron_density_of_states_mass_mₑ": 0.74, "effective_density_of_conduction_states_at_300_K_per_cm3": 1.6e+19, "conduction_bottom_at": "near k = (0.33, 1, −0.37)", "distance_to_the_next_conduction_band_of_its_spin_eV": 0.94, "distance_to_the_conduction_bottom_of_the_other_spin_eV": 0.34, "hole_mass_mₑ": 2.0, "hole_masses_by_direction_mₑ": {"along a": 1.4, "along b": 1.4, "normal to the ab plane": 18}, "hole_density_of_states_mass_mₑ": 2.1, "effective_density_of_valence_states_at_300_K_per_cm3": 7.8e+19, "valence_top_at": "Γ", "distance_to_the_next_valence_band_of_its_spin_eV": 0.0, "distance_to_the_valence_top_of_the_other_spin_eV": 2.14}, "ground_state": {"method": "r²SCAN+rVV10", "program": "dft", "energy_above_hull_meV_per_atom": 37, "magnetic_order": "ferromagnetic", "kind_of_order_is_decided_in_this_method": false}, "notes_on_the_results": {"notes": ["Spin–orbit coupling, which is left out, takes much of r²SCAN+rVV10's gap, so the real masses may be far from these, and even several times lighter.", "The gap of these bands, 0.24 eV, is well under HSE06's, 1.07, so a light band's mass is probably too light.", "The remaining notes are on the crystal's structure and ground state.", "The magnetic order is undecided, since the lowest states are too close to rank with confidence."]}, "run_times": {"this_property": ["r²SCAN+rVV10 single point with band energies, 7 runs (12 atoms, 192 k-points, spin-polarised): from 46 s (bands at 1 k-point) to 2.5 min (bands at 320 k-points) on 16 vCPUs (Intel Xeon), summing to 11 min.", "BoltzTraP2, band interpolation and Boltzmann transport (12 atoms, 5 bands, 712 irreducible k-points): 22 s on 4 vCPUs (AMD EPYC).", "Together these used 2.9 vCPU-hours."]}}